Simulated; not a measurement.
{"formula": "NaZnPO4", "space_group": "I-4", "property": "electric field gradients and quadrupole couplings", "method": {"name": "r²SCAN", "program": "dft", "known_error": "In our tests on 74 crystals, 83 quadrupole couplings of various elements lay typically 10% from the measured ones, and within 25% four times in five, though small ones can be far off."}, "notes": ["The gradients are for atoms at rest. Vzz is the tensor's principal value of largest size. A coupling is the size of eQVzz/h, for the isotope's tabulated quadrupole moment Q (Stone, IAEA, INDC(NDS)-0833, 2021).", "The remaining notes are on the crystal's structure and ground state.", "The gap in r²SCAN is typically 20 to 30% too narrow, by our tests."], "caution": "The crystal's structure or ground state is in some doubt; see the notes after the results.", "values": {"sites": {"Na": {"Vzz_1e21_V_per_m2": 1.15, "asymmetry": 0.0, "Vzz_axis": "along c", "isotope": "23Na", "quadrupole_coupling_size_MHz": 2.89, "highest_NQR_line_MHz": 1.45}, "Zn": {"Vzz_1e21_V_per_m2": 2.45, "asymmetry": 0.0, "isotope": "67Zn", "quadrupole_coupling_size_MHz": 7.23, "highest_NQR_line_MHz": 2.17}, "P": {"Vzz_1e21_V_per_m2": 0.009, "asymmetry": 0.0}, "O": {"Vzz_1e21_V_per_m2": 9.25, "asymmetry": 0.32, "isotope": "17O", "quadrupole_coupling_size_MHz": 5.72, "highest_NQR_line_MHz": 1.68}}}, "structure": {"cell": {"a": 5.091, "c": 7.42}, "sites": [["Na", "2a", 0, 0, 0], ["Zn", "2b", 0, 0, 0.5], ["P", "2c", 0, 0.5, 0.25], ["O", "8g", 0.1456, 0.2951, 0.3659]], "relaxed_in": "r²SCAN", "starting_structure": "a calculated one from the Open Quantum Materials Database"}, "ground_state": {"method": "r²SCAN", "program": "dft", "energy_above_hull_meV_per_atom": 9, "magnetic_order": "none"}, "notes_on_the_results": {"notes": ["The remaining notes are on the crystal's structure and ground state.", "The crystal lies 9 meV per atom above another structure of this formula, in space group P2_1/c."]}, "run_times": {"this_property": ["r²SCAN single point with electric field gradients (7 atoms, 432 k-points): 15 s on 4 vCPUs (Intel Xeon)."]}}